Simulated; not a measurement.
{"material": "Fm-3m HfO₂(110), distorted by relaxation, on P4₂/mnm IrO₂(100)", "what": "A dielectric film's permittivity, and the inverse capacitance of its ideal interface, calculated in r²SCAN+rVV10", "check_against_measurements": "The interface capacitance from this method failed its check against measurements, so it is only an ideal, abrupt interface's and shouldn't be taken for a real device's. On six measured capacitors it did worse than guessing, being about 60 m²/F too low for two of amorphous Al₂O₃, for which sapphire stood in, and from 7 too low to 9 too high for the others. The permittivities were far better than guessing, but also missed the bars that were set beforehand: the static one through a few crystals with soft modes, and the electronic one narrowly.", "cell": {"method": "Both lattices are from r²SCAN+rVV10 in VASP, and the electrode is strained to fit the film. This is the pair's smallest fit, whose faces needn't be those that would grow. The learned potential PET-MAD, with D3's dispersion, relaxed 32 placings and chose the endings and how the two lie. r²SCAN+rVV10 in our DFT code then relaxed the stack to 0.01 eV/Å, within any symmetry that it nearly had, and with the electrode's last 3 Å held where that potential left it. The DFT runs have no spin. It wasn't searched for unstable modes, and nothing tests whether the two would react.", "film": {"bulk_lattice_lengths_A": [5.038, 5.038, 5.038], "atoms": 108, "thickness_between_outer_atoms_A": 21.2, "plane_at_the_interface_before_relaxing": "3 Hf and 6 O"}, "electrode": {"bulk_lattice_lengths_A": [4.47, 4.47, 3.159], "atoms": 72, "thickness_between_outer_atoms_A": 13.5, "plane_at_the_interface_before_relaxing": "4 O", "strain_in_the_plane": "−2.3% and −2.4%"}, "shortest_distance_across": "1.91 Å, from the electrode's Ir to the film's O"}, "warnings": ["Some of these results are doubtful; see the notes after them."], "definitions": "The permittivity is along the film's normal. For a film of thickness t, 1/C per area is t/(ε ε₀) plus this one interface's inverse capacitance, and a capacitor's other interface adds its own. t counts from where the film would begin if all its atoms had the density of its middle, and each Å by which that plane is moved into the film adds 11.29/ε m²/F. A negative value only means that the film acts thinner than t. The added oxide thickness is the same quantity in Å of SiO₂. The electrode's imperfect screening is included. A small part of that, the Fermi level's rise within its bands, was worked out from its levels outside the program. Here t counts from 0.58 Å above the electrode's highest atom. Our DFT code's own output counts t from the input's dielectric_boundary, midway between the two sides, and lacks that small part, so it prints another value.", "with_relaxed_ions": {"method": "r²SCAN+rVV10, on 4×3 k-points with 0.15 eV of Gaussian smearing. A charged sheet over the film draws in 3×10¹² electrons per cm², and the values come from a straight line through the potential's change in the film. The ions relax in its field, at 0 K, with the film free along its normal and in shear but clamped in its plane. Constant forces cancel those that the first relaxation left.", "program": "Our DFT code (PAW, 500 eV)", "known_error": "The permittivity was a median of 4% from measurements at room temperature, on 39 crystals, but four of the five measured above 30 came out 18 to 110% too high. The inverse capacitance failed its check, and in trials on about 40 stacks a thicker film, a tighter relaxation or an electrode's finer k-mesh moved it by up to 0.8 m²/F, but for one that then fell into another structure.", "warnings": ["Some of these results are doubtful; see the notes after them."], "why_null": "The film is too thin or uneven for one permittivity, which varies by 46% in its middle.", "errors_from_the_lines_bend_and_any_leak_alone": {"permittivity": 30.0, "inverse_capacitance_m2_per_F": 1.0}, "static_permittivity": null, "inverse_interface_capacitance_m2_per_F": 2.2, "added_oxide_thickness_A": 0.8, "notes_on_the_results": {"warnings": ["The gate stack's results may be inaccurate because the permittivity varies by 46.2% near the middle of the film. Use a thicker film of one material.", "So high a permittivity rests on a soft mode, and is very sensitive to the lattice and the temperature."]}}, "with_frozen_ions": {"method": "r²SCAN+rVV10, on 4×3 k-points with 0.15 eV of Gaussian smearing. A charged sheet over the film draws in 3×10¹² electrons per cm², and the values come from a straight line through the potential's change in the film. The ions are frozen.", "program": "Our DFT code (PAW, 500 eV)", "known_error": "The permittivity was 5% too high on average, against 36 measured crystals. This inverse capacitance wasn't compared with measurements. A k-mesh twice as fine moved it by up to 0.3 m²/F on ten electrodes. VASP repeated it within 0.5 on five of the six stacks that had a value in both codes.", "warnings": ["Some of these results are doubtful; see the notes after them."], "errors_from_the_lines_bend_and_any_leak_alone": {"permittivity": 0.06, "inverse_capacitance_m2_per_F": 0.3}, "electronic_permittivity": 4.92, "inverse_interface_capacitance_m2_per_F": 2.4, "added_oxide_thickness_A": 0.8, "notes_on_the_results": {"warnings": ["The gate stack's results may be inaccurate because the permittivity varies by 1.2% near the middle of the film. Use a thicker film of one material."]}}, "bulk_crystal": {"method": "The dielectric response of the film's bulk crystal in r²SCAN+rVV10, along the film's normal, at 0 K and in a fixed cell", "program": "our DFT code", "known_error": "Against measurements, the electronic value was 5% too high on average (41 crystals). The static one was a median of 5% off (43), but up to 60% too high where a mode is soft, and over three times too high in rutile.", "pressure_at_this_lattice_GPa": 1.4, "static_permittivity": 31.9, "electronic_permittivity": 4.93}, "structure": {"about": "As relaxed above. The first 108 atoms are the film's.", "cell_in_the_plane_A": [[3.562, 5.038], [-7.125, 5.038]], "symbols": "Hf O O Hf O O Hf O O Hf O O Hf O O Hf O O Hf O O Hf O O Hf O O Hf O O Hf O O Hf O O Hf O O Hf O O Hf O O Hf O O Hf O O Hf O O Hf O O Hf O O Hf O O Hf O O Hf O O Hf O O Hf O O Hf O O Hf O O Hf O O Hf O O Hf O O Hf O O Hf O O Hf O O Hf O O Hf O O Hf O O O Ir O O Ir O O Ir O O Ir O O Ir O O Ir O O Ir O O Ir O O Ir O O Ir O O Ir O O Ir O O Ir O O Ir O O Ir O O Ir O O Ir O O Ir O O Ir O O Ir O O Ir O O Ir O O Ir O O Ir O", "positions_A": "-1.78 7.04 40.79; -3.56 8.31 41.09; 0.00 5.92 41.16; 0.00 4.58 39.57; -1.78 5.69 39.33; -5.34 3.22 39.20; -1.78 7.88 37.12; -3.55 4.17 37.45; -3.56 6.74 37.22; -3.57 5.37 35.67; -1.78 6.63 35.45; -5.34 4.15 35.54; -1.79 7.60 33.57; -3.55 8.62 33.62; 0.00 6.11 33.70; -3.56 5.04 31.91; -1.81 6.51 31.86; -1.79 9.03 31.80; -1.77 7.57 30.03; -3.60 8.54 29.99; -3.61 6.03 30.06; -3.52 4.99 28.27; -1.80 6.43 28.30; -1.69 8.96 28.33; -1.77 7.41 26.41; -3.53 8.37 26.85; -3.44 5.99 26.36; -3.77 4.87 24.65; -1.26 6.50 24.53; -2.05 8.84 24.76; -1.72 7.57 22.83; -3.63 8.95 22.52; -3.44 6.51 23.21; -3.52 5.49 21.19; -1.97 6.85 20.76; -3.63 3.99 19.97; -5.34 7.04 40.79; 0.00 3.27 41.09; -3.56 5.92 41.16; -3.56 4.58 39.57; -5.34 5.69 39.33; 1.78 3.22 39.20; 1.78 2.85 37.12; -3.56 9.21 37.45; 0.00 1.70 37.22; 0.00 0.33 35.67; -5.34 6.64 35.46; 1.79 4.15 35.54; 1.79 2.57 33.58; 0.02 3.58 33.65; -3.57 6.10 33.70; 0.00 0.02 31.93; -5.34 6.51 31.87; 1.79 3.99 31.86; 1.76 2.43 30.00; -0.02 3.53 30.11; 0.03 0.98 30.08; -0.01 -0.14 28.26; -5.36 6.39 28.21; 1.66 3.88 28.24; 1.82 2.45 26.48; -0.03 3.39 26.22; -0.14 0.87 26.43; -0.10 0.13 24.51; -5.41 6.32 24.70; 1.99 3.79 24.80; -5.31 7.55 22.99; 0.42 4.06 22.79; -0.14 1.52 23.04; -0.05 0.19 20.93; -5.41 6.11 21.59; 1.66 4.43 20.36; -1.78 2.01 40.79; -3.56 3.27 41.09; 0.00 0.88 41.16; -3.56 9.62 39.57; 1.78 5.68 39.33; -1.78 3.22 39.20; -1.78 2.85 37.12; -0.01 4.17 37.45; 0.00 6.74 37.22; 0.00 5.37 35.67; -1.78 1.59 35.46; -1.79 4.14 35.52; -1.78 2.59 33.59; -3.59 3.58 33.60; 0.00 1.07 33.70; 0.01 5.03 31.95; -1.76 1.47 31.88; -1.77 4.00 31.91; -1.76 2.45 30.05; -3.50 3.53 30.08; -0.01 6.06 30.12; -0.04 5.00 28.40; -1.76 1.38 28.30; -1.76 3.88 28.18; -1.82 2.35 26.44; -3.58 3.48 26.36; 0.01 5.95 26.59; 0.05 4.91 24.74; -1.97 1.32 24.62; -1.86 3.91 24.48; -1.69 2.78 22.71; -4.09 4.12 22.77; 0.20 6.77 22.33; -0.13 5.30 20.98; -0.75 2.05 20.69; -1.78 4.59 21.88; -1.50 6.48 6.00; -0.16 7.42 7.02; -0.28 5.61 7.87; -1.14 8.11 8.53; -2.81 7.40 9.33; 0.91 6.66 10.20; -1.76 6.66 10.82; -0.14 7.40 11.67; -0.30 5.62 12.52; -1.20 8.15 13.13; -2.82 7.41 13.98; 0.92 6.65 14.80; -1.75 6.65 15.43; -0.13 7.39 16.27; -0.24 5.57 17.02; -1.18 8.14 17.71; -2.75 7.39 18.65; 0.68 6.65 19.35; 2.06 3.96 6.00; 3.40 4.90 7.02; -3.84 8.13 7.87; 2.43 5.59 8.53; 0.75 4.88 9.34; -2.65 9.18 10.19; 1.81 4.13 10.81; 3.43 4.88 11.66; -3.87 8.15 12.52; 2.38 5.62 13.13; 0.77 4.87 13.98; -2.66 9.18 14.85; 1.80 4.14 15.49; 3.43 4.89 16.34; -3.83 8.11 17.17; 2.42 5.63 17.83; 0.75 4.87 18.53; -2.68 9.27 19.44; -3.28 3.96 6.00; -1.94 4.90 7.02; -2.06 3.09 7.87; -2.92 5.59 8.53; -4.59 4.88 9.33; -0.87 4.14 10.20; -3.54 4.14 10.82; -1.92 4.88 11.67; -2.08 3.10 12.52; -2.99 5.63 13.13; -4.61 4.89 13.99; -0.87 4.13 14.81; -3.55 4.14 15.44; -1.91 4.87 16.27; -2.02 3.06 17.06; -2.91 5.60 17.75; -4.53 4.85 18.53; -0.97 4.30 19.34; 0.28 1.44 6.00; 1.62 2.38 7.02; -5.62 5.61 7.87; 0.65 3.07 8.53; -1.03 2.36 9.34; -4.43 6.66 10.20; 0.02 1.62 10.81; 1.64 2.36 11.66; -5.65 5.63 12.52; 0.60 3.10 13.13; -1.02 2.35 13.97; -4.44 6.67 14.85; 0.02 1.62 15.46; 1.63 2.36 16.34; -5.62 5.63 17.13; 0.59 3.03 17.85; -1.14 2.41 18.70; -4.32 6.59 19.49"}, "notes_on_the_results": {"warnings": ["In the film's middle, bonds have changed by 0.13 Å rms and the spacing by +1.5%. So it is no longer quite the named crystal."]}, "run_times": ["structure search with the learned potential PET-MAD and D3 (180 atoms): 725 s on 16 vCPUs (AMD EPYC).", "r²SCAN+rVV10 relaxation of the stack in our DFT code (180 atoms): 815 s on 32 vCPUs (AMD EPYC).", "r²SCAN+rVV10 gating of the stack with frozen ions in our DFT code (180 atoms): 695 s on 32 vCPUs (AMD EPYC).", "r²SCAN+rVV10 gating of the stack with relaxed ions in our DFT code (180 atoms): 1,554 s on 60 vCPUs (AMD EPYC).", "r²SCAN+rVV10 dielectric response of the bulk crystal in our DFT code (3 atoms): 16 s on 16 vCPUs (AMD EPYC)."]}